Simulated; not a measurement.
{"formula": "InTi3N2", "space_group": "P6_3/mmc", "property": "plasma frequency and Fermi velocity", "method": {"name": "r²SCAN", "program": "The DFT code and BoltzTraP2 26.3.1", "known_error": "In our tests on 28 metals, its plasma frequencies missed the measured ones by 13% in the median and were mostly too high, most of all in the magnets Fe and FeSn, at 1.7 and 2.6 times the measured."}, "notes": ["BoltzTraP2 interpolated the bands from 676 irreducible k-points. The sums over the Fermi surface are at 300 K, without spin–orbit coupling. The plasma frequency is Drude's, unscreened. All electrons are taken to have one mean free path λ, which isn't calculated. Correlations that make electrons heavier are left out."], "structure": {"cell": {"a": 3.054, "c": 18.824}, "sites": [["In", "2b", 0, 0, 0.25], ["Ti", "2a", 0, 0, 0], ["Ti", "4f", "1/3", "2/3", 0.1225], ["N", "4f", "1/3", "2/3", 0.5659]], "relaxed_in": "r²SCAN", "starting_structure": "a calculated one from the Open Quantum Materials Database"}, "values": {"plasma_frequency_eV": 2.82, "rms_fermi_velocity_1e5_m_per_s": 2.64, "resistivity_times_mean_free_path_1e-16_ohm_m2": 17.3, "lowest_plasma_frequency_eV": 2.61, "highest_plasma_frequency_eV": 2.91, "resistivity_times_mean_free_path_along_best_axis_1e-16_ohm_m2": 15.7, "resistivity_times_mean_free_path_along_worst_axis_1e-16_ohm_m2": 22.0}, "ground_state": {"method": "r²SCAN", "program": "dft", "energy_above_hull_meV_per_atom": 19, "magnetic_order": "none"}, "notes_on_the_results": {"notes": ["The plasma frequency is 2.91 eV in the ab plane and 2.61 along c, with a root mean square of 2.82.", "The resistivity times λ is 15.7 × 10⁻¹⁶ Ω m² in the ab plane and 22.0 along c, with a harmonic mean of 17.3."]}, "run_times": {"this_property": ["r²SCAN single point with band energies (12 atoms, 507 k-points, bands at 54 k-points): 16 s on 4 vCPUs (AMD EPYC).", "r²SCAN single point with band energies, 6 runs (12 atoms, 507 k-points): from 7 s (bands at 273 k-points) to 21 s (bands at 676 k-points) on 16 vCPUs (AMD EPYC), summing to 77 s.", "BoltzTraP2, band interpolation and Boltzmann transport, 4 runs (12 atoms, 8 bands): from 4 s (54 irreducible k-points) to 6 s (676 irreducible k-points) on 4 vCPUs (AMD EPYC), summing to 19 s.", "Together these used 23 vCPU-minutes."]}}